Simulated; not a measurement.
{"material": "amorphous SiO₂/largely crystalline HfO₂ with an oxide layer of Zr, at 10.9×10¹⁴ cations/cm²", "family": "thinner and thicker dipole layers between amorphous silica and largely crystalline hafnia", "design": {"dopant": "Zr", "codopant": null, "share": 50, "cations": 12}, "added_cations_1e14_per_cm2": {"Zr": 10.88}, "method": "Learned potentials made this structure. NEP89 quenched the two films, and PET-MAD relaxed them, and then, with every mass set to 25 u, melted the middle of the stack at 5000 K, held it at 3200 K for 4.5 ps, cooled it to 1400 K in 9 ps and then to 100 K, and relaxed it. r²SCAN at 500 eV (PAW, Γ point, dipole correction) then relaxed it for up to 12 steps, towards 0.12 eV/Å. Atoms tagged 0 stayed where the potentials put them, and those tagged 2 moved as one body. The undoped stacks' and crystalline oxides' values were calculated beforehand in the DFT code, with the same PAW files. A threshold shift is the vacuum step of a blank, which is the same stack with a layer of HfO₂, less this stack's. The blank's layer has as many cations as this one. What HSE06 adds to the blank is taken from a blank with eight. No cell was tested for whether bonds still join the silica to the hafnia.", "check_against_measurements": "At this dose the method failed its check. With La, Al and Y, mean shifts from the blank were 0.37 V off, where predicting no shift gives 0.29, though the three came out in the measured order. From the stack with no layer, which wasn't the check's zero, they were 0.20 V off. The measured values were interpolated or scaled from other doses, and the other elements and quantities are unchecked at this one. No measured shift was compared for Zr.", "limits": "There is no silicon channel, gate metal or fixed charge, and the layer was put at the interface by hand. The potentials have no explicit long-range electrostatics. PET-MAD's energies favour large dipoles more than r²SCAN's do, so it probably exaggerates differences between layers. The slab's free faces can set its gap. The melt's height is fixed by an assumed volume for each oxide, which the added thickness mostly repeats.", "note": "This is one small glass. Its step scatters from glass to glass by 0.6 to 1.2 V, depending on the layer, so only the mean of many is a prediction. A state's shares are as the DFT code divides it among the atoms, and another division would give other shares.", "zero_of_the_shifts": "The blank only adds HfO₂ to HfO₂, which should shift nothing, yet its vacuum step lies 0.41 ± 0.05 V from that of the stack with no layer, for an unknown cause. So the zero of these shifts is unsure by about that much, and those from the blank were mostly more negative than the measured ones. This layer's mean shift is negative from the blank and positive from the stack with no layer, so the calculation doesn't show which way it moves a threshold.", "threshold_shift_of_all_cells_V": {"mean": -0.118, "standard_error": 0.066, "cells": 128, "mean_from_the_stack_with_no_layer": 0.292}, "r2SCAN": {"vacuum_step_hafnia_less_silica_eV": -0.549, "slab_gap_eV": 4.245, "highest_filled_state_shares": {"O": 0.95, "Si": 0.0, "Hf": 0.05, "Zr": 0.0}, "lowest_empty_state_shares": {"O": 0.33, "Si": 0.0, "Hf": 0.08, "Zr": 0.58}, "threshold_shift_V": -0.508, "largest_force_left_eV_per_angstrom": 0.076, "dopants": {"Zr": {"effective_coordination_number": 5.16, "oxygen_bond_angstrom": 2.065, "share_of_its_oxygens_on_Si": 0.2, "share_of_its_oxygens_on_Hf": 0.59}}, "Si_O_Si_bridges": 44, "oxygens_on_one_Si": 8, "O_O_bonds": 0}, "structure_from_the_learned_potentials": {"cell_angstrom": [10.5, 10.5, 30.0], "elements": "O Si O O Si O O O Si O O O Si Si O O Si O O Si Si Si O O O O O O O Si Si O O Si O Si Si O Si O O O O O O O Si O O Si O Si O Si O Si O O O Si O O O Si O O Si Si O O O O O O Hf O O Hf O Hf O Hf O O Hf O O O O O O Hf O O Hf Hf O O Hf O Hf O O O O O O Hf Hf Hf O Hf O Hf Hf O Hf O O O O Hf O O O Hf Hf O O Hf O O O Hf O O Hf O O O Hf O O O O O Zr Zr Zr O Zr O O O O Zr O O Zr O Zr O O Zr Zr O Zr O O O O O O O O Zr Zr O O O", "tags": "111010011110011110000000011011011100110100001000111110100110100100001011222122221211212122112121111122112111112221121122112212211222121112221221111111111111111111111111111111111111", "positions_angstrom": [[0.16, 9.369, 13.099], [9.523, 9.812, 11.976], [5.983, 6.183, 8.876], [5.727, 4.44, 7.094], [2.964, 7.92, 10.998], [9.86, 3.636, 5.694], [4.069, 10.345, 7.433], [7.614, 7.878, 10.162], [1.527, 2.553, 13.013], [6.898, 3.864, 9.469], [6.373, 7.201, 12.352], [3.89, 1.062, 5.09], [5.192, 7.603, 5.878], [5.921, 0.85, 10.819], [0.807, 4.77, 9.604], [3.257, 5.67, 8.796], [1.678, 6.022, 9.031], [2.062, 2.992, 5.443], [9.553, 6.292, 5.852], [6.739, 4.906, 8.251], [4.602, 10.347, 5.887], [10.162, 10.208, 6.32], [0.714, 2.523, 7.63], [4.682, 3.587, 5.006], [3.867, 2.398, 7.349], [8.236, 8.972, 12.5], [2.849, 2.869, 13.852], [0.279, 1.008, 5.523], [8.769, 2.058, 8.821], [8.594, 8.711, 9.184], [3.622, 2.554, 5.729], [1.71, 7.244, 10.144], [4.531, 1.214, 11.686], [7.026, 8.431, 11.568], [6.201, 0.14, 6.055], [4.479, 6.776, 8.722], [0.545, 9.426, 14.696], [0.541, 2.058, 10.021], [4.22, 1.172, 8.375], [3.067, 1.102, 9.55], [7.399, 4.626, 5.118], [4.439, 8.884, 5.18], [8.222, 4.952, 7.565], [5.248, 6.187, 5.083], [5.596, 1.128, 9.233], [1.017, 6.368, 7.559], [5.783, 4.693, 5.501], [9.318, 7.638, 8.188], [0.054, 6.291, 17.392], [0.326, 3.586, 10.586], [2.834, 9.536, 11.169], [3.032, 0.631, 11.112], [9.363, 0.894, 12.098], [8.778, 4.847, 6.018], [6.186, 9.806, 11.186], [7.301, 9.563, 6.558], [8.658, 9.953, 5.779], [1.162, 3.728, 11.941], [7.512, 7.678, 17.687], [10.303, 7.266, 6.943], [7.166, 1.896, 11.057], [10.142, 0.188, 7.874], [4.367, 7.405, 7.248], [8.014, 2.849, 10.008], [7.586, 9.566, 8.16], [0.325, 8.695, 6.29], [10.347, 1.604, 8.641], [0.586, 2.57, 6.015], [9.19, 3.62, 10.864], [6.732, 8.081, 6.155], [9.584, 9.476, 10.312], [4.254, 7.755, 9.988], [8.752, 9.367, 22.98], [5.253, 6.644, 23.179], [1.754, 8.118, 24.565], [7.157, 7.962, 20.725], [3.495, 1.723, 24.988], [10.499, 0.282, 23.458], [5.246, 4.115, 22.982], [10.5, 5.531, 23.465], [3.428, 0.564, 17.549], [5.255, 8.118, 24.569], [3.49, 10.437, 21.305], [3.536, 2.663, 20.967], [7.001, 0.28, 23.466], [5.252, 0.028, 19.485], [6.998, 1.72, 24.994], [7.768, 6.379, 15.24], [0.003, 9.414, 24.932], [1.751, 6.644, 23.177], [7.034, 5.271, 21.242], [8.746, 3.922, 20.802], [1.749, 1.394, 23.173], [1.691, 2.394, 19.306], [8.747, 2.867, 24.57], [1.811, 9.03, 20.906], [1.663, 5.104, 19.231], [6.728, 5.213, 17.457], [8.835, 9.555, 17.472], [5.209, 5.112, 19.461], [1.747, 2.866, 24.566], [7.006, 9.414, 24.942], [1.88, 7.648, 19.3], [8.129, 4.218, 13.391], [3.502, 6.974, 24.988], [8.689, 10.494, 19.451], [3.415, 5.222, 21.294], [5.227, 3.752, 20.937], [10.489, 1.265, 19.64], [3.486, 6.447, 19.642], [10.499, 1.719, 24.99], [3.5, 5.531, 23.464], [8.752, 6.644, 23.178], [3.368, 1.084, 19.511], [1.714, 3.786, 20.838], [8.75, 1.397, 23.176], [6.664, 0.831, 15.597], [9.556, 8.326, 18.962], [3.505, 9.416, 24.94], [0.004, 6.972, 24.993], [10.464, 2.736, 21.135], [8.877, 9.099, 20.897], [5.258, 9.365, 22.984], [5.251, 1.393, 23.18], [6.939, 2.706, 21.045], [8.754, 8.118, 24.566], [7.0, 5.53, 23.467], [10.467, 5.244, 21.232], [0.052, 7.912, 21.21], [3.5, 0.28, 23.463], [6.99, 4.162, 24.943], [1.757, 9.365, 22.979], [10.462, 0.013, 21.331], [5.247, 2.868, 24.568], [7.02, 10.459, 21.338], [8.75, 2.538, 19.299], [5.292, 9.077, 20.838], [8.741, 4.117, 22.985], [7.004, 6.97, 24.994], [1.747, 4.115, 22.983], [6.831, 6.429, 19.42], [10.492, 4.162, 24.939], [3.496, 4.165, 24.94], [9.794, 3.946, 16.458], [3.143, 7.274, 12.468], [2.095, 5.69, 15.198], [0.08, 2.009, 16.044], [3.277, 7.023, 14.478], [3.205, 10.16, 15.906], [3.573, 7.906, 21.135], [6.698, 5.593, 13.533], [0.185, 2.453, 13.929], [7.002, 9.354, 15.531], [6.648, 1.563, 13.624], [5.536, 2.847, 15.827], [8.548, 2.289, 13.31], [1.738, 2.969, 16.561], [5.366, 4.204, 13.051], [6.245, 7.639, 16.088], [8.594, 1.538, 15.235], [8.753, 5.54, 16.87], [1.943, 1.238, 12.117], [5.127, 7.62, 19.184], [7.002, 1.212, 19.579], [5.15, 4.0, 17.483], [9.878, 9.106, 15.779], [1.582, 4.874, 16.938], [3.574, 5.227, 17.508], [1.678, 10.403, 19.477], [10.189, 0.728, 17.565], [8.733, 5.459, 19.189], [4.252, 8.359, 15.957], [7.256, 0.559, 17.516], [5.19, 6.274, 14.848], [4.636, 0.553, 14.904], [0.101, 6.606, 19.551], [4.802, 2.543, 13.855], [1.26, 0.356, 15.197], [5.265, 2.584, 18.941], [1.915, 8.548, 14.908]]}, "structure_after_r2SCAN": {"cell_angstrom": [10.5, 10.5, 30.0], "elements": "O Si O O Si O O O Si O O O Si Si O O Si O O Si Si Si O O O O O O O Si Si O O Si O Si Si O Si O O O O O O O Si O O Si O Si O Si O Si O O O Si O O O Si O O Si Si O O O O O O Hf O O Hf O Hf O Hf O O Hf O O O O O O Hf O O Hf Hf O O Hf O Hf O O O O O O Hf Hf Hf O Hf O Hf Hf O Hf O O O O Hf O O O Hf Hf O O Hf O O O Hf O O Hf O O O Hf O O O O O Zr Zr Zr O Zr O O O O Zr O O Zr O Zr O O Zr Zr O Zr O O O O O O O O Zr Zr O O O", "tags": "111010011110011110000000011011011100110100001000111110100110100100001011222122221211212122112121111122112111112221121122112212211222121112221221111111111111111111111111111111111111", "positions_angstrom": [[0.132, 9.256, 12.929], [9.474, 9.763, 11.89], [5.979, 6.178, 8.876], [5.727, 4.44, 7.094], [2.939, 7.939, 10.933], [9.86, 3.636, 5.694], [4.069, 10.345, 7.433], [7.56, 7.859, 10.126], [1.481, 2.541, 12.962], [6.896, 3.871, 9.467], [6.238, 7.233, 12.281], [3.89, 1.062, 5.09], [5.192, 7.603, 5.878], [5.908, 0.869, 10.796], [0.796, 4.785, 9.579], [3.26, 5.668, 8.804], [1.68, 6.028, 9.017], [2.062, 2.992, 5.443], [9.553, 6.292, 5.852], [6.739, 4.906, 8.251], [4.602, 10.347, 5.887], [10.162, 10.208, 6.32], [0.714, 2.523, 7.63], [4.682, 3.587, 5.006], [3.867, 2.398, 7.349], [8.168, 8.967, 12.436], [2.786, 2.82, 13.832], [0.279, 1.008, 5.523], [8.77, 2.071, 8.784], [8.56, 8.68, 9.167], [3.622, 2.554, 5.729], [1.686, 7.286, 10.072], [4.496, 1.23, 11.624], [6.953, 8.435, 11.514], [6.201, 0.14, 6.055], [4.479, 6.776, 8.722], [0.448, 9.311, 14.535], [0.541, 2.064, 10.011], [4.22, 1.172, 8.375], [3.042, 1.094, 9.511], [7.399, 4.626, 5.118], [4.439, 8.884, 5.18], [8.222, 4.952, 7.565], [5.248, 6.187, 5.083], [5.597, 1.165, 9.211], [1.017, 6.368, 7.559], [5.783, 4.693, 5.501], [9.318, 7.638, 8.188], [-0.113, 6.176, 17.128], [0.333, 3.599, 10.561], [2.815, 9.543, 11.145], [3.0, 0.632, 11.07], [9.332, 0.84, 11.99], [8.778, 4.847, 6.018], [6.143, 9.82, 11.117], [7.301, 9.563, 6.558], [8.658, 9.953, 5.779], [1.187, 3.747, 11.9], [7.401, 7.548, 17.487], [10.303, 7.266, 6.943], [7.176, 1.9, 11.009], [10.142, 0.188, 7.874], [4.367, 7.405, 7.248], [8.022, 2.857, 9.973], [7.586, 9.566, 8.16], [0.325, 8.695, 6.29], [10.347, 1.604, 8.641], [0.586, 2.57, 6.015], [9.196, 3.615, 10.838], [6.732, 8.081, 6.155], [9.566, 9.423, 10.252], [4.245, 7.791, 9.949], [8.585, 9.145, 22.685], [5.085, 6.422, 22.884], [1.586, 7.897, 24.27], [6.989, 7.792, 20.44], [3.327, 1.501, 24.694], [10.332, 0.06, 23.164], [5.078, 3.893, 22.687], [10.332, 5.309, 23.171], [3.31, 0.505, 17.261], [5.087, 7.896, 24.274], [3.328, 10.241, 21.013], [3.37, 2.478, 20.687], [6.833, 0.058, 23.171], [5.079, -0.134, 19.193], [6.831, 1.498, 24.699], [7.62, 6.31, 15.031], [-0.165, 9.192, 24.637], [1.583, 6.422, 22.882], [6.869, 5.087, 20.952], [8.584, 3.735, 20.519], [1.582, 1.173, 22.878], [1.51, 2.222, 19.04], [8.579, 2.645, 24.275], [1.644, 8.846, 20.609], [1.491, 4.932, 18.941], [6.536, 5.143, 17.18], [8.656, 9.406, 17.214], [5.041, 4.954, 19.185], [1.58, 2.644, 24.271], [6.838, 9.192, 24.647], [1.712, 7.472, 19.021], [7.99, 4.16, 13.26], [3.335, 6.752, 24.694], [8.504, 10.33, 19.184], [3.243, 5.031, 20.994], [5.055, 3.571, 20.644], [10.322, 1.082, 19.383], [3.325, 6.282, 19.35], [10.332, 1.497, 24.695], [3.333, 5.309, 23.169], [8.584, 6.423, 22.883], [3.2, 0.923, 19.244], [1.538, 3.608, 20.552], [8.582, 1.175, 22.882], [6.559, 0.7, 15.363], [9.444, 8.201, 18.701], [3.337, 9.194, 24.645], [-0.164, 6.75, 24.698], [10.291, 2.543, 20.868], [8.713, 8.916, 20.609], [5.09, 9.143, 22.689], [5.083, 1.171, 22.885], [6.773, 2.532, 20.772], [8.586, 7.896, 24.272], [6.832, 5.308, 23.172], [10.304, 5.047, 20.941], [-0.116, 7.709, 20.94], [3.332, 0.059, 23.168], [6.823, 3.94, 24.648], [1.589, 9.144, 22.684], [10.309, -0.198, 21.037], [5.079, 2.646, 24.273], [6.839, 10.272, 21.048], [8.591, 2.379, 19.021], [5.129, 8.909, 20.538], [8.574, 3.895, 22.69], [6.837, 6.748, 24.699], [1.58, 3.893, 22.688], [6.67, 6.256, 19.168], [10.325, 3.94, 24.644], [3.328, 3.944, 24.645], [9.645, 3.821, 16.211], [3.101, 7.23, 12.364], [1.908, 5.568, 14.947], [-0.05, 1.892, 15.876], [3.154, 6.901, 14.344], [3.105, 10.079, 15.64], [3.422, 7.725, 20.83], [6.553, 5.534, 13.348], [0.095, 2.423, 13.79], [6.92, 9.22, 15.414], [6.568, 1.486, 13.417], [5.474, 2.747, 15.606], [8.462, 2.247, 13.156], [1.604, 2.854, 16.374], [5.248, 4.139, 12.797], [6.096, 7.504, 15.939], [8.49, 1.415, 15.029], [8.6, 5.413, 16.622], [1.906, 1.233, 12.062], [4.973, 7.454, 18.855], [6.828, 1.057, 19.307], [4.976, 3.905, 17.227], [9.749, 8.974, 15.554], [1.409, 4.762, 16.693], [3.413, 5.167, 17.233], [1.532, 10.229, 19.182], [10.034, 0.569, 17.332], [8.571, 5.297, 18.899], [4.148, 8.268, 15.726], [7.109, 0.482, 17.274], [5.051, 6.107, 14.703], [4.559, 0.444, 14.642], [-0.064, 6.442, 19.284], [4.736, 2.491, 13.672], [1.138, 0.256, 14.999], [5.11, 2.459, 18.666], [1.806, 8.434, 14.771]]}, "run_times": ["melt and quench of 2 cells with the learned potential PET-MAD, 64 runs (180 atoms): 3,702 to 5,894 s each on 4 vCPUs (AMD EPYC, Intel Xeon).", "r²SCAN relaxation, 128 runs (180 atoms): 91 to 1,520 s each on 16 vCPUs (AMD EPYC, Intel Xeon).", "HSE06 single point, 4 runs (180 atoms): 464 to 622 s each on 16 vCPUs (AMD EPYC)."]}